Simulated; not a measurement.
{"formula": "Ni2Cu3Al3", "space_group": "P-62m", "property": "orbital make-up of the electronic states", "method": {"name": "r²SCAN, with Löwdin's projections of the states", "program": "our DFT code", "known_error": "In our tests on 61 crystals, our DFT code and VASP agreed within 0.05 eV on a centre and 1 point on a share nine times in ten, but another choice of orbitals often changes a share by 10 to 60% of itself, and typically moves a centre by 0.1 eV, or by 0.3 for an early metal's d and 0.7 for a metal's p."}, "notes": ["Our DFT code projects the states on free atoms' orbitals, made orthogonal by Löwdin's method, and our own script averages over energy, so counts and shares are approximate.", "A shell's centre is the mean energy of the middle 80% of its filled states, over all its element's atoms, and its marks are the means around their 10% and 90% points. Its count includes its share of the bonds, so a formally empty shell has one too.", "Energies are from the Fermi level, and states are counted down to −12 eV, or −17 for Al 3p. A shell may have gaps between its marks, so its centre is a mean and needn't be a level. Weight in a distant band can pull a mark far out, and the centre too.", "Densities of states are of both spins, and are converged to about 5%, except beside narrow peaks and in dips. Those at the Fermi level are averaged over about 0.1 eV, so beside a steep edge they take in its tail.", "The rest of the states lies in shells that aren't named, such as most elements' outer s, or in no orbital, as between the atoms. Most metals' empty p shells aren't projected on, so their neighbours' counts and shares take in part of that weight."], "structure": {"cell": {"a": 6.512, "c": 2.682}, "sites": [["Ni", "2c", "1/3", "2/3", 0], ["Cu", "3f", 0.2274, 0, 0], ["Al", "3g", 0.5996, 0, 0.5]], "relaxed_in": "r²SCAN", "starting_structure": "a calculated one from the Alexandria database"}, "values": {"filled_shells": {"Ni 3d": {"electrons_per_atom": 9.0, "centre_eV": -2.33, "lower_mark_eV": -4.1, "upper_mark_eV": -1.2}, "Cu 3d": {"electrons_per_atom": 9.7, "centre_eV": -3.35, "lower_mark_eV": -4.5, "upper_mark_eV": -2.2}, "Al 3p": {"electrons_per_atom": 2.6, "centre_eV": -4.17, "lower_mark_eV": -7.9, "upper_mark_eV": -0.9}}, "states_at_the_fermi_level_per_eV_per_atom": 0.29, "mean_states_per_eV_per_atom_in_ranges_from_the_fermi_level": {"−1.5 to 0 eV": 0.43, "−0.3 to 0 eV": 0.38, "0 to 0.3 eV": 0.25, "0 to 1.5 eV": 0.21}, "shares_at_the_fermi_level_percent": {"Al 3p": 36, "Ni 3d": 35, "Cu 3d": 10, "the rest": 18}, "states_at_the_fermi_level_per_eV_per_atom_of_its_element": {"Ni 3d": 0.41, "Cu 3d": 0.08, "Al 3p": 0.28}}, "ground_state": {"method": "r²SCAN", "program": "our DFT code", "energy_above_hull_meV_per_atom": 83, "magnetic_order": "none"}, "notes_on_the_results": {"notes": ["Within 1.5 eV of the Fermi level the density of states, per eV and atom and averaged over about 0.1 eV, is highest (0.88) at the lower end of that range. Within 1.5 eV of the Fermi level it is lowest (0.12) at +0.80 eV."]}, "run_times": {"this_property": ["Our DFT code, r²SCAN single point with density of states (8 atoms, 637 k-points, 3,456-point k-mesh for the density of states): 86 s on 4 vCPUs (Intel Xeon)."]}}